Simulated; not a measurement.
{"series": "Atoms on a site of Ga, beside an adatom of H, in monolayer GaS", "what_changes": "what is put in", "about": "These values are gathered from the members' own records, and the series may have further members that aren't given here. A pair of members is compared in the methods that have both. The methods disagree on it if two put it in opposite orders, each by more than any stated margin, and it's otherwise too close to tell if one is within that margin. Signs are counted likewise. A percentage is null where the mean size is within the margin. Agreement between methods doesn't show that they're right.", "quantities": [{"quantity": "the neutral defect's formation energy, with every element from its own phase, in eV", "methods_and_checks": ["Plane-wave DFT, of single defects or pairs in free-standing monolayers, in cells of 72 to 252 sites at Γ, with no spin–orbit coupling. Each charge's lowest shape and spin was searched for, and charged cells are corrected to a lone defect. HSE06, r²SCAN+rVV10 and rev-vdW-DF2 are relaxed on their own lattices. The screened hybrid, whose exact exchange follows the sheet's screening, is a single point on HSE06's structure. X_Y is X on a site of Y, v a vacancy, ad an adatom and i an interstitial. The levels missed their lab check, by about 15% of the gap against 12 that were measured on substrates, and ordered those no better than chance. HSE06's type of doping was right in 24 of 26 cases. No formation energy was checked against a measurement."], "members": [{"member": "v_Ga–H_ad", "note": "At the charge 0 the same atoms were 0.1 eV lower as another defect, in HSE06, which isn't counted.", "HSE06": 2.37, "r²SCAN+rVV10": 2.39, "rev-vdW-DF2": 2.18}, {"member": "Ge_Ga–H_ad", "HSE06": 1.94, "r²SCAN+rVV10": 1.95, "rev-vdW-DF2": 1.66}, {"member": "In_Ga–H_ad", "note": "At the charge 0, r²SCAN+rVV10 has another shape or spin than HSE06, and rev-vdW-DF2 starts from that. At the charge 0 the same atoms were 0.1 eV lower as another defect, in HSE06, which isn't counted.", "HSE06": 2.13, "r²SCAN+rVV10": 2.04, "rev-vdW-DF2": 2.05}, {"member": "Sn_Ga–H_ad", "HSE06": 1.67, "r²SCAN+rVV10": 1.61, "rev-vdW-DF2": 1.4}, {"member": "Sb_Ga–H_ad", "HSE06": 3.07, "r²SCAN+rVV10": 3.02, "rev-vdW-DF2": 2.84}], "agreement": {"margin": 0.1, "all methods": {"on_each_member's_sign": {"agree": 5, "disagree": 0}, "on_each_pair's_order": {"agree": 9, "disagree": 0, "too_close_to_tell": 1}}, "r²SCAN+rVV10 against HSE06": {"on_each_member's_sign": {"agree": 5, "disagree": 0}, "on_each_pair's_order": {"agree": 9, "disagree": 0, "too_close_to_tell": 1}, "mean_difference": -0.034, "mean_absolute_difference_as_percent_of_the_mean_size": 2.1, "mean_absolute_difference_in_changes_between_members_as_percent_of_their_mean_size": 9.0}, "rev-vdW-DF2 against HSE06": {"on_each_member's_sign": {"agree": 5, "disagree": 0}, "on_each_pair's_order": {"agree": 10, "disagree": 0}, "mean_difference": -0.21, "mean_absolute_difference_as_percent_of_the_mean_size": 9.4, "mean_absolute_difference_in_changes_between_members_as_percent_of_their_mean_size": 14.9}}}, {"quantity": "the (+1/0) level, in eV above the middle of each method's own gap", "methods_and_checks": ["Plane-wave DFT, of single defects or pairs in free-standing monolayers, in cells of 72 to 252 sites at Γ, with no spin–orbit coupling. Each charge's lowest shape and spin was searched for, and charged cells are corrected to a lone defect. HSE06, r²SCAN+rVV10 and rev-vdW-DF2 are relaxed on their own lattices. The screened hybrid, whose exact exchange follows the sheet's screening, is a single point on HSE06's structure. X_Y is X on a site of Y, v a vacancy, ad an adatom and i an interstitial. The levels missed their lab check, by about 15% of the gap against 12 that were measured on substrates, and ordered those no better than chance. HSE06's type of doping was right in 24 of 26 cases. No formation energy was checked against a measurement."], "members": [{"member": "v_Ga–H_ad", "note": "HSE06's gap is 3.24 eV. At the charge 0 the same atoms were 0.1 eV lower as another defect, in HSE06, which isn't counted.", "HSE06": -1.52, "screened hybrid": -1.53, "r²SCAN+rVV10": -1.52, "rev-vdW-DF2": -1.37}, {"member": "Ge_Ga–H_ad", "note": "HSE06's gap is 3.24 eV. In HSE06 the charge +1 is never the lowest (negative U).", "HSE06": -1.14, "screened hybrid": -1.13, "r²SCAN+rVV10": -1.21, "rev-vdW-DF2": -1.22}, {"member": "In_Ga–H_ad", "note": "HSE06's gap is 3.24 eV. At the charge 0, r²SCAN+rVV10 has another shape or spin than HSE06, and rev-vdW-DF2 starts from that. At the charge 0 the same atoms were 0.1 eV lower as another defect, in HSE06, which isn't counted. In HSE06 the charge 0 is never the lowest (negative U).", "HSE06": 0.32, "screened hybrid": 0.24, "r²SCAN+rVV10": 0.16, "rev-vdW-DF2": 0.2}, {"member": "Sn_Ga–H_ad", "note": "HSE06's gap is 3.24 eV. In HSE06 the charge +1 is never the lowest (negative U).", "HSE06": -1.41, "screened hybrid": -1.45, "r²SCAN+rVV10": -1.52, "rev-vdW-DF2": -1.46}, {"member": "Sb_Ga–H_ad", "note": "HSE06's gap is 3.24 eV.", "HSE06": 0.01, "screened hybrid": -0.05, "r²SCAN+rVV10": -0.11, "rev-vdW-DF2": -0.04}], "agreement": {"margin": 0.1, "all methods": {"on_each_member's_sign": {"agree": 4, "disagree": 0, "too_close_to_tell": 1}, "on_each_pair's_order": {"agree": 9, "disagree": 0, "too_close_to_tell": 1}}, "screened hybrid against HSE06": {"on_each_member's_sign": {"agree": 4, "disagree": 0, "too_close_to_tell": 1}, "on_each_pair's_order": {"agree": 9, "disagree": 0, "too_close_to_tell": 1}, "mean_difference": -0.036, "mean_absolute_difference_as_percent_of_the_mean_size": 4.5, "mean_absolute_difference_in_changes_between_members_as_percent_of_their_mean_size": 4.5}, "r²SCAN+rVV10 against HSE06": {"on_each_member's_sign": {"agree": 4, "disagree": 0, "too_close_to_tell": 1}, "on_each_pair's_order": {"agree": 9, "disagree": 0, "too_close_to_tell": 1}, "mean_difference": -0.092, "mean_absolute_difference_as_percent_of_the_mean_size": 10.5, "mean_absolute_difference_in_changes_between_members_as_percent_of_their_mean_size": 7.3}, "rev-vdW-DF2 against HSE06": {"on_each_member's_sign": {"agree": 4, "disagree": 0, "too_close_to_tell": 1}, "on_each_pair's_order": {"agree": 9, "disagree": 0, "too_close_to_tell": 1}, "mean_difference": -0.03, "mean_absolute_difference_as_percent_of_the_mean_size": 10.2, "mean_absolute_difference_in_changes_between_members_as_percent_of_their_mean_size": 11.2}}}, {"quantity": "the (0/-1) level, in eV above the middle of each method's own gap", "methods_and_checks": ["Plane-wave DFT, of single defects or pairs in free-standing monolayers, in cells of 72 to 252 sites at Γ, with no spin–orbit coupling. Each charge's lowest shape and spin was searched for, and charged cells are corrected to a lone defect. HSE06, r²SCAN+rVV10 and rev-vdW-DF2 are relaxed on their own lattices. The screened hybrid, whose exact exchange follows the sheet's screening, is a single point on HSE06's structure. X_Y is X on a site of Y, v a vacancy, ad an adatom and i an interstitial. The levels missed their lab check, by about 15% of the gap against 12 that were measured on substrates, and ordered those no better than chance. HSE06's type of doping was right in 24 of 26 cases. No formation energy was checked against a measurement."], "members": [{"member": "v_Ga–H_ad", "note": "HSE06's gap is 3.24 eV. At the charge 0 the same atoms were 0.1 eV lower as another defect, in HSE06, which isn't counted.", "HSE06": 0.93, "screened hybrid": 0.82, "r²SCAN+rVV10": 0.81, "rev-vdW-DF2": 0.81}, {"member": "Ge_Ga–H_ad", "note": "HSE06's gap is 3.24 eV. At the charge -1 the same atoms were 0.2 eV lower as another defect, in r²SCAN+rVV10's rough search, which isn't counted.", "HSE06": 1.7, "screened hybrid": 1.67, "r²SCAN+rVV10": 1.59, "rev-vdW-DF2": 1.58}, {"member": "In_Ga–H_ad", "note": "HSE06's gap is 3.24 eV. At the charge 0, r²SCAN+rVV10 has another shape or spin than HSE06, and rev-vdW-DF2 starts from that. At the charge 0 the same atoms were 0.1 eV lower as another defect, in HSE06, which isn't counted. At the charge -1 the same atoms were 0.3 eV lower as another defect, in r²SCAN+rVV10's rough search, which isn't counted. In HSE06 the charge 0 is never the lowest (negative U).", "HSE06": 0.21, "screened hybrid": 0.26, "r²SCAN+rVV10": 0.15, "rev-vdW-DF2": 0.05}, {"member": "Sn_Ga–H_ad", "note": "HSE06's gap is 3.24 eV.", "HSE06": 1.64, "screened hybrid": 1.65, "r²SCAN+rVV10": 1.54, "rev-vdW-DF2": 1.51}, {"member": "Sb_Ga–H_ad", "note": "HSE06's gap is 3.24 eV.", "HSE06": 0.68, "screened hybrid": 0.72, "r²SCAN+rVV10": 0.67, "rev-vdW-DF2": 0.62}], "agreement": {"margin": 0.1, "all methods": {"on_each_member's_sign": {"agree": 4, "disagree": 0, "too_close_to_tell": 1}, "on_each_pair's_order": {"agree": 8, "disagree": 0, "too_close_to_tell": 2}}, "screened hybrid against HSE06": {"on_each_member's_sign": {"agree": 5, "disagree": 0}, "on_each_pair's_order": {"agree": 8, "disagree": 0, "too_close_to_tell": 2}, "mean_difference": -0.008, "mean_absolute_difference_as_percent_of_the_mean_size": 4.7, "mean_absolute_difference_in_changes_between_members_as_percent_of_their_mean_size": 9.9}, "r²SCAN+rVV10 against HSE06": {"on_each_member's_sign": {"agree": 5, "disagree": 0}, "on_each_pair's_order": {"agree": 9, "disagree": 0, "too_close_to_tell": 1}, "mean_difference": -0.08, "mean_absolute_difference_as_percent_of_the_mean_size": 7.8, "mean_absolute_difference_in_changes_between_members_as_percent_of_their_mean_size": 6.9}, "rev-vdW-DF2 against HSE06": {"on_each_member's_sign": {"agree": 4, "disagree": 0, "too_close_to_tell": 1}, "on_each_pair's_order": {"agree": 9, "disagree": 0, "too_close_to_tell": 1}, "mean_difference": -0.118, "mean_absolute_difference_as_percent_of_the_mean_size": 11.4, "mean_absolute_difference_in_changes_between_members_as_percent_of_their_mean_size": 5.3}}}]}